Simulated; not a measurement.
{"formula": "MnAlW2O8", "space_group": "P-1", "property": "band gap", "method": {"name": "HSE06, without phonons or spin–orbit coupling", "program": "dft", "known_error": "In our tests on 44 magnetic insulators of 3d metals, HSE06 missed the measured gap, mostly an edge of absorption, by 0.7 eV on average, and was usually too wide."}, "notes": ["Whether the gap is direct is judged in the zone of the magnetic cell, which is twice as large as the crystal's primitive cell and folds its bands.", "Spin–orbit coupling, which is left out, may change this gap.", "An atomic sphere holds only a third to three quarters of a 4d or 5d ion's spin.", "The remaining notes are on the crystal's structure and ground state.", "The gap in r²SCAN+U may be too narrow, but a U on Mo or W can also open a gap in a crystal that is really a metal.", "The magnetic orders were compared without spin–orbit coupling, which is strong on W, and can change which is lowest.", "r²SCAN+U can choose the wrong magnetic order, or give one to a crystal that really has none."], "caution": "Some of these results are doubtful; see the notes after them.", "structure": {"cell": {"a": 5.015, "b": 5.603, "c": 9.17, "alpha": 90.35, "beta": 88.59, "gamma": 88.92}, "sites": [["Mn", "2i", 0.2447, 0.1538, 0.2592], ["Al", "2i", 0.2533, 0.1626, 0.7402], ["W", "2i", 0.2444, 0.6766, -0.0028], ["W", "2i", 0.2449, 0.6621, 0.496], ["O", "2i", 0.0594, 0.3853, 0.1095], ["O", "2i", 0.0667, 0.8546, 0.1355], ["O", "2i", 0.0811, 0.3818, 0.6227], ["O", "2i", 0.1275, 0.8918, 0.6312], ["O", "2i", 0.3797, 0.8981, 0.8767], ["O", "2i", 0.4141, 0.3871, 0.3945], ["O", "2i", 0.4268, 0.3861, 0.8915], ["O", "2i", 0.4266, 0.8609, 0.3548]], "relaxed_in": "r²SCAN+U (U = 1.7 eV on Mn and 3 eV on W)", "starting_structure": "a calculated one from the Materials Project"}, "values": {"band_gap_eV": 1.02, "gap_type": "indirect, but nearly direct", "least_direct_gap_eV": 1.04, "band_gap_with_spin_orbit_eV": null, "sizes_of_the_largest_moments_within_atomic_spheres_μB": {"Mn": 4.04, "W": 0.37}}, "ground_state": {"method": "r²SCAN+U", "program": "dft", "energy_above_hull_meV_per_atom": 72, "band_gap_eV": 1.15, "band_gap_with_spin_orbit_eV": 1.11, "magnetic_order": "antiferromagnetic"}, "notes_on_the_results": {"notes": ["HSE06 can hold up moments and open a false gap in a compound of a 4d or 5d metal that is really a metal, as many ruthenates and molybdates are.", "HSE06 with spin–orbit coupling isn't set up here for magnets. The change that the coupling makes in r²SCAN+U would leave a gap of 0.98 eV, but what it does to this partly filled shell there needn't hold in HSE06.", "The remaining notes are on the crystal's structure and ground state.", "A U works against bonds between atoms of Mo or W, and favours moments in their place. In this crystal, atoms of Mo or W have moments, and their polyhedra share edges or faces. Not all such neighbours really bond. But if these do, their moments, their couplings and the gap may be false, and a form with shorter bonds may be more stable. An oxide may also seem much more stable than it is: of 36 with such moments, the U lowered the energy above the hull in 28, and by over 100 meV per atom in 11."]}, "run_times": {"this_property": ["HSE06 single point with band energies, 2 runs (48 atoms, 16 k-points, bands at 6 k-points, spin-polarised): 82 to 89 s each on 32 vCPUs (AMD EPYC).", "PBEsol+U single point, 2 runs (48 atoms, 6 k-points, spin-polarised): 20 to 21 s each on 4 vCPUs (AMD EPYC).", "PBEsol+U search for the lowest filling of the orbitals (48 atoms, 6 k-points, spin-polarised, light settings): 3.7 min on 4 vCPUs (AMD EPYC).", "Together these used 1.8 vCPU-hours."]}}